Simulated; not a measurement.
{"formula": "Ba2CoPtN", "space_group": "P4/mmm", "property": "magnetic ground state among collinear orders", "method": {"name": "r²SCAN", "program": "dft", "known_error": "On metals of V to Ni other than oxides and halides in our tests, it told rightly whether a magnet has a net moment or is an antiferromagnet in 82 of 96, made strong magnets' net moments 14% too large on average, and gave moments to 13 of 22 that have no magnetic order. Its competing phases and elements may have used any of our builds. Put on one zero, their energies agreed within 0.13 meV per atom in nine of ten, but about one magnetic run in fifty ended in another state."}, "notes": ["The moments are spins alone, and a site's is that within a sphere whose radius is about 0.4 of its atom's shortest bond.", "The values with spin–orbit coupling rest on a further run, with no atom moved and the spins started along c. All the others leave it out.", "Plain r²SCAN's moments in the antiferromagnetic metals that we tested were about right where the measured ones are large, but 1 to 2 μB too high where those are about 2 μB or less. Plain r²SCAN also gives moments, small or large, to many metals that have no magnetic order."], "caution": "Some of these results are doubtful; see the notes after them.", "values": {"magnetic_order": "antiferromagnetic", "kind_of_order_is_decided_in_this_method": true, "net_moment_μB_per_formula_unit": 0.0, "site_moments_μB": {"Co": [1.4, -1.4]}, "with_spin_orbit": {"sizes_of_spin_moments_μB": {"Co": 1.4}}, "without_it_on_the_same_k_points": {"sizes_of_spin_moments_μB": {"Co": 1.4}}, "list_of_orders": [{"order": "the ground state's order (spins opposed in all of the Co–Co pairs at 3.56 Å and half at 5.68 Å)", "energy_meV_per_magnetic_atom": -367}, {"order": "spins opposed in all of the Co–Co pairs at 3.56 Å and none at 5.68 Å", "energy_meV_per_magnetic_atom": -364}, {"order": "spins opposed in all of the Co–Co pairs at 3.56 Å and all at 5.68 Å", "energy_meV_per_magnetic_atom": -358}, {"order": "spins opposed in none of the Co–Co pairs at 3.56 Å and half at 5.68 Å (0.3 μB on Co)", "energy_meV_per_magnetic_atom": -3.2}, {"order": "parallel spins (0.3 μB on Co)", "energy_meV_per_magnetic_atom": 0}]}, "structure": {"cell": {"a": 5.684, "c": 3.559}, "sites": [["Ba", "2e", 0, 0.5, 0.5], ["Co", "1a", 0, 0, 0], ["Pt", "1c", 0.5, 0.5, 0], ["N", "1b", 0, 0, 0.5]], "relaxed_in": "r²SCAN", "starting_structure": "a calculated one from the Alexandria database"}, "ground_state": {"method": "r²SCAN", "program": "dft", "energy_above_hull_meV_per_atom": 81}, "notes_on_the_results": {"notes": ["By their coarse meshes of k-points, the list's energies can be several meV off.", "Spins are opposed in all of the Co–Co pairs at 3.56 Å. The spins form alternating (101) layers, 3.0 Å apart. The pairs that N bridges at over 140° are Co–N–Co at 3.56 Å (180°), all opposed.", "This is the lowest state found from 15 collinear starts. The list's distances and energies, per Co, are from rougher runs with fewer k-points, on one structure close to the final one. With the two compared states relaxed and with the full k-points, this state lies 344 meV per Co below parallel spins. The list leaves out further states, from −0.6 up.", "The ground state's bands, in r²SCAN, touch or overlap only slightly, and that functional can close a real gap."]}}